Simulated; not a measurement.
{"material": "amorphous SiO₂/largely crystalline HfO₂ with an oxide layer of 75% P and 25% Ga", "family": "dipole layers between amorphous silica and largely crystalline hafnia", "design": {"dopant": "P", "codopant": "Ga", "share": 25}, "added_cations_1e14_per_cm2": {"Ga": 1.81, "P": 5.44}, "method": "Learned potentials made this structure. NEP89 quenched the two films, and PET-MAD relaxed them, and then, with every mass set to 25 u, melted the middle of the stack at 5000 K, held it at 3200 K for 4.5 ps, cooled it to 1400 K in 9 ps and then to 100 K, and relaxed it. r²SCAN at 500 eV (PAW, Γ point, dipole correction) then relaxed it for up to 12 steps, towards 0.12 eV/Å. Atoms tagged 0 stayed where the potentials put them, and those tagged 2 moved as one body. The undoped stacks' and crystalline oxides' values were calculated beforehand in the DFT code, with the same PAW files. A threshold shift is the vacuum step of a blank, which is the same stack with a layer of HfO₂, less this stack's. In trials with P alone, no chain of bonds joined the silica to the hafnia in 3 of 16 cells. The shift of such a cell is that of two separate faces with the oxide between them, and not of a bonded gate stack.", "check_against_measurements": "This method missed its check: for six elements, differences between mean shifts were 0.32 V off, where 0.25 was allowed and predicting no change gives 0.44. That supports a large change's direction, and not its size. The other quantities are unchecked. No measured shift was compared for Ga. No measured shift was compared for P.", "limits": "There is no silicon channel, gate metal or fixed charge, and the layer was put at the interface by hand. The potentials have no explicit long-range electrostatics. PET-MAD's energies favour large dipoles more than r²SCAN's do, so it probably exaggerates differences between layers. The slab's free faces can set its gap. The melt's height is fixed by an assumed volume for each oxide, which the added thickness mostly repeats.", "note": "This is one small glass. Its step scatters from glass to glass by 0.6 to 1.2 V, depending on the layer, so only the mean of many is a prediction. A state's shares are as the DFT code divides it among the atoms, and another division would give other shares.", "zero_of_the_shifts": "The blank only adds HfO₂ to HfO₂, which should shift nothing, yet its vacuum step lies 0.26 ± 0.05 V from that of the stack with no layer, for an unknown cause. So the zero of these shifts is unsure by about that much, and those from the blank were mostly more negative than the measured ones.", "threshold_shift_of_all_cells_V": {"mean": -0.287, "standard_error": 0.1, "cells": 124, "mean_from_the_stack_with_no_layer": -0.021}, "r2SCAN": {"vacuum_step_hafnia_less_silica_eV": -0.713, "slab_gap_eV": 4.437, "highest_filled_state_shares": {"O": 0.96, "Si": 0.0, "Hf": 0.04, "P": 0.01, "Ga": 0.0}, "lowest_empty_state_shares": {"O": 0.87, "Si": 0.09, "Hf": 0.01, "P": 0.01, "Ga": 0.02}, "threshold_shift_V": -0.905, "largest_force_left_eV_per_angstrom": 0.064, "dopants": {"Ga": {"effective_coordination_number": 3.94, "oxygen_bond_angstrom": 1.843, "share_of_its_oxygens_on_Si": 0.5, "share_of_its_oxygens_on_Hf": 0.0}, "P": {"effective_coordination_number": 3.51, "oxygen_bond_angstrom": 1.529, "share_of_its_oxygens_on_Si": 0.21, "share_of_its_oxygens_on_Hf": 0.32}}, "Si_O_Si_bridges": 43, "oxygens_on_one_Si": 10, "O_O_bonds": 1}, "structure_from_the_learned_potentials": {"cell_angstrom": [10.5, 10.5, 30.0], "elements": "O O O O O O Si Si O Si Si O Si Si O O O Si O O O O O Si O Si O O O O O O Si O O Si Si Si O Si O O O O Si O O O Si O O Si Si Si O Si O O O Si O Si O O O Si O O O Si O O O Hf O Hf O O Hf O O O O O Hf Hf O O O O O O Hf O Hf O O O O Hf O O O O O O Hf Hf Hf Hf O O Hf O O O Hf Hf O O O Hf O O O Hf Hf Hf O Hf O O O Hf Hf O O Hf O O O O O Hf O O O O P O P O O O O O O P Ga O O O O P P P Ga O O O", "tags": "01001011010111000000111110000110010111011001010100001110001000111111111121122112221212221211211211112221111212112222212221212222212112111211211111111111111111111111111111", "positions_angstrom": [[6.141, 8.973, 7.432], [0.183, 3.66, 12.699], [9.391, 1.949, 9.192], [10.166, 5.298, 6.386], [1.068, 7.782, 9.996], [6.963, 2.756, 8.545], [8.338, 3.206, 9.33], [0.67, 2.292, 13.454], [1.742, 6.793, 5.614], [4.669, 8.74, 10.536], [8.683, 5.002, 6.992], [8.632, 0.384, 11.199], [8.562, 5.666, 14.498], [4.259, 9.476, 13.016], [5.403, 3.307, 6.587], [3.148, 7.397, 7.791], [1.824, 9.548, 8.116], [3.17, 6.574, 6.386], [3.683, 3.306, 8.565], [4.172, 9.455, 9.182], [5.858, 9.679, 12.631], [8.258, 1.642, 13.539], [10.22, 5.702, 11.004], [3.281, 3.57, 10.144], [5.19, 7.338, 10.048], [0.199, 6.823, 6.137], [8.494, 9.266, 6.708], [4.538, 7.1, 5.658], [6.724, 8.22, 5.137], [2.27, 2.436, 13.334], [3.769, 2.336, 11.108], [7.877, 6.436, 6.771], [0.592, 8.653, 8.702], [1.694, 3.78, 10.467], [10.077, 9.801, 9.186], [9.017, 0.414, 9.656], [0.722, 7.0, 11.368], [9.967, 8.402, 13.825], [7.638, 0.006, 8.947], [7.295, 4.507, 11.869], [1.722, 8.114, 19.15], [3.407, 5.007, 6.638], [8.854, 4.558, 8.566], [1.812, 5.932, 12.03], [5.357, 8.448, 6.076], [8.122, 5.276, 12.984], [4.016, 9.436, 6.418], [3.313, 0.212, 12.657], [8.147, 7.855, 5.926], [7.968, 3.675, 6.307], [6.979, 1.038, 6.599], [7.304, 10.127, 7.42], [3.515, 1.787, 12.599], [5.287, 5.761, 10.015], [8.85, 9.51, 13.386], [4.506, 4.257, 7.554], [0.11, 7.644, 7.539], [5.345, 5.358, 8.467], [9.55, 6.923, 14.35], [3.329, 9.028, 7.866], [9.567, 7.525, 5.158], [6.842, 2.643, 6.935], [8.064, 3.428, 10.933], [0.148, 0.956, 12.674], [5.747, 9.859, 11.163], [9.054, 0.495, 12.737], [4.075, 4.9, 10.645], [0.221, 9.088, 15.056], [6.646, 5.506, 10.817], [0.858, 4.645, 11.586], [0.302, 8.113, 12.45], [4.002, 9.375, 17.234], [10.449, 3.607, 24.861], [3.503, 9.32, 19.475], [8.769, 5.151, 19.315], [10.447, 10.298, 23.336], [5.197, 9.179, 23.048], [6.939, 5.316, 21.161], [5.137, 6.744, 20.792], [5.196, 6.457, 22.849], [5.198, 3.928, 23.039], [6.945, 3.608, 24.858], [3.51, 0.094, 21.16], [8.697, 9.183, 23.043], [5.27, 1.499, 20.624], [6.947, 5.046, 23.329], [10.45, 6.414, 24.801], [10.445, 1.164, 24.812], [3.506, 2.608, 20.852], [1.696, 9.178, 23.044], [10.455, 5.304, 21.24], [3.382, 5.306, 21.155], [1.696, 7.705, 24.433], [1.785, 0.082, 19.275], [0.035, 4.051, 19.616], [8.698, 3.933, 23.047], [7.292, 6.37, 15.3], [8.84, 8.304, 19.261], [7.055, 7.791, 17.43], [6.882, 9.118, 19.372], [5.205, 1.207, 22.852], [8.697, 6.46, 22.846], [3.444, 8.854, 24.863], [7.081, 0.03, 21.136], [0.025, 7.807, 21.013], [10.393, 2.572, 21.001], [3.425, 4.054, 19.33], [1.697, 2.459, 24.437], [8.754, 6.701, 20.717], [5.196, 7.707, 24.436], [6.992, 7.803, 20.909], [9.363, 2.512, 18.545], [10.449, 5.044, 23.33], [3.448, 6.411, 24.805], [1.702, 6.455, 22.847], [10.445, 8.855, 24.86], [3.447, 10.292, 23.335], [0.137, 9.215, 19.542], [6.946, 6.414, 24.804], [6.947, 8.856, 24.861], [8.698, 1.212, 22.852], [1.781, 1.486, 20.694], [1.699, 3.926, 23.043], [2.815, 7.721, 15.8], [3.448, 3.605, 24.86], [3.448, 5.044, 23.33], [8.696, 7.71, 24.431], [5.199, 2.46, 24.434], [3.45, 1.163, 24.804], [8.696, 1.393, 20.807], [1.693, 1.205, 22.854], [5.135, 6.8, 16.158], [5.172, 8.098, 19.27], [6.947, 10.298, 23.336], [6.777, 4.295, 19.36], [10.358, 0.022, 21.086], [3.417, 7.894, 21.004], [8.698, 2.46, 24.438], [2.362, 10.371, 15.679], [7.175, 2.64, 20.623], [6.952, 1.165, 24.812], [1.568, 5.288, 19.256], [6.507, 3.122, 15.127], [1.756, 6.682, 20.715], [3.347, 6.486, 17.985], [3.56, 3.807, 17.094], [4.772, 2.044, 13.643], [3.773, 8.4, 11.89], [5.467, 3.349, 14.088], [5.29, 0.07, 19.257], [3.173, 4.536, 15.821], [9.033, 4.328, 15.238], [1.683, 2.845, 19.171], [4.295, 9.23, 14.636], [5.118, 5.364, 19.376], [1.845, 4.447, 15.22], [8.324, 0.381, 18.854], [9.056, 1.229, 17.761], [8.381, 2.641, 15.047], [4.36, 4.31, 14.642], [6.002, 3.907, 12.748], [6.778, 5.222, 17.421], [8.22, 1.516, 16.539], [3.352, 9.252, 15.904], [6.652, 6.545, 16.706], [3.631, 6.539, 16.553], [0.545, 0.239, 15.656], [5.236, 2.914, 19.106], [10.286, 0.344, 17.399], [0.191, 1.939, 14.998]]}, "structure_after_r2SCAN": {"cell_angstrom": [10.5, 10.5, 30.0], "elements": "O O O O O O Si Si O Si Si O Si Si O O O Si O O O O O Si O Si O O O O O O Si O O Si Si Si O Si O O O O Si O O O Si O O Si Si Si O Si O O O Si O Si O O O Si O O O Si O O O Hf O Hf O O Hf O O O O O Hf Hf O O O O O O Hf O Hf O O O O Hf O O O O O O Hf Hf Hf Hf O O Hf O O O Hf Hf O O O Hf O O O Hf Hf Hf O Hf O O O Hf Hf O O Hf O O O O O Hf O O O O P O P O O O O O O P Ga O O O O P P P Ga O O O", "tags": "01001011010111000000111110000110010111011001010100001110001000111111111121122112221212221211211211112221111212112222212221212222212112111211211111111111111111111111111111", "positions_angstrom": [[6.141, 8.973, 7.432], [0.317, 3.751, 12.703], [9.391, 1.949, 9.192], [10.166, 5.298, 6.386], [1.165, 7.79, 9.943], [6.963, 2.756, 8.545], [8.349, 3.201, 9.318], [0.831, 2.355, 13.376], [1.742, 6.793, 5.614], [4.806, 8.773, 10.488], [8.683, 5.002, 6.992], [8.692, 0.362, 11.212], [8.826, 5.755, 14.377], [4.566, 9.582, 12.952], [5.403, 3.307, 6.587], [3.148, 7.397, 7.791], [1.824, 9.548, 8.116], [3.17, 6.574, 6.386], [3.683, 3.306, 8.565], [4.172, 9.455, 9.182], [6.123, 9.831, 12.459], [8.408, 1.739, 13.482], [10.341, 5.765, 10.992], [3.378, 3.606, 10.153], [5.298, 7.37, 9.974], [0.199, 6.823, 6.137], [8.494, 9.266, 6.708], [4.538, 7.1, 5.658], [6.724, 8.22, 5.137], [2.426, 2.504, 13.238], [3.948, 2.387, 11.075], [7.877, 6.436, 6.771], [0.592, 8.653, 8.702], [1.802, 3.821, 10.495], [10.077, 9.801, 9.186], [9.021, 0.413, 9.659], [0.838, 7.065, 11.342], [10.216, 8.489, 13.783], [7.638, 0.006, 8.947], [7.442, 4.585, 11.822], [2.125, 8.195, 18.98], [3.407, 5.007, 6.638], [8.854, 4.558, 8.566], [1.931, 6.018, 12.019], [5.357, 8.448, 6.076], [8.332, 5.36, 12.88], [4.016, 9.436, 6.418], [3.556, 0.276, 12.616], [8.147, 7.855, 5.926], [7.968, 3.675, 6.307], [6.979, 1.038, 6.599], [7.304, 10.127, 7.42], [3.704, 1.855, 12.571], [5.373, 5.793, 10.003], [9.064, 9.608, 13.458], [4.506, 4.257, 7.554], [0.11, 7.644, 7.539], [5.345, 5.358, 8.467], [9.872, 6.967, 14.237], [3.329, 9.028, 7.866], [9.567, 7.525, 5.158], [6.842, 2.643, 6.935], [8.14, 3.446, 10.915], [0.274, 1.052, 12.565], [5.916, 9.915, 10.995], [9.193, 0.562, 12.72], [4.167, 4.941, 10.655], [0.574, 9.145, 14.954], [6.762, 5.555, 10.759], [0.982, 4.723, 11.587], [0.448, 8.254, 12.341], [4.348, 9.542, 17.108], [10.906, 3.682, 24.66], [3.926, 9.39, 19.303], [9.21, 5.23, 19.107], [10.904, 10.372, 23.135], [5.655, 9.254, 22.848], [7.39, 5.398, 20.954], [5.579, 6.829, 20.598], [5.654, 6.532, 22.648], [5.655, 4.002, 22.838], [7.403, 3.683, 24.658], [3.95, 0.163, 20.965], [9.154, 9.257, 22.842], [5.732, 1.574, 20.43], [7.405, 5.121, 23.128], [10.907, 6.488, 24.6], [10.902, 1.239, 24.612], [3.958, 2.663, 20.676], [2.154, 9.252, 22.843], [10.91, 5.381, 21.024], [3.821, 5.375, 20.968], [2.154, 7.78, 24.232], [2.207, 0.154, 19.082], [0.48, 4.132, 19.394], [9.156, 4.007, 22.846], [7.578, 6.551, 15.098], [9.268, 8.366, 19.055], [7.414, 8.047, 17.168], [7.314, 9.212, 19.202], [5.662, 1.281, 22.651], [9.155, 6.535, 22.646], [3.902, 8.928, 24.662], [7.514, 0.121, 20.959], [0.452, 7.888, 20.839], [10.825, 2.666, 20.793], [3.872, 4.104, 19.194], [2.155, 2.533, 24.237], [9.196, 6.778, 20.516], [5.654, 7.781, 24.235], [7.437, 7.88, 20.72], [9.78, 2.599, 18.332], [10.907, 5.119, 23.129], [3.905, 6.486, 24.604], [2.159, 6.529, 22.646], [10.903, 8.93, 24.659], [3.905, 10.366, 23.134], [0.552, 9.286, 19.374], [7.404, 6.489, 24.603], [7.405, 8.93, 24.661], [9.156, 1.287, 22.651], [2.214, 1.55, 20.5], [2.157, 4.0, 22.842], [3.159, 7.883, 15.671], [3.906, 3.68, 24.659], [3.906, 5.118, 23.129], [9.154, 7.785, 24.23], [5.656, 2.535, 24.233], [3.907, 1.238, 24.603], [9.137, 1.498, 20.637], [2.151, 1.28, 22.654], [5.465, 6.961, 15.99], [5.617, 8.192, 19.094], [7.405, 10.372, 23.136], [7.214, 4.395, 19.167], [10.8, 0.114, 20.897], [3.848, 7.957, 20.811], [9.155, 2.534, 24.237], [2.708, 10.502, 15.505], [7.623, 2.736, 20.429], [7.409, 1.24, 24.611], [2.024, 5.356, 19.052], [6.691, 3.223, 15.09], [2.186, 6.75, 20.514], [3.779, 6.719, 17.881], [3.926, 3.964, 16.982], [4.94, 2.15, 13.628], [4.035, 8.448, 11.911], [5.649, 3.454, 14.056], [5.731, 0.159, 19.069], [3.437, 4.705, 15.763], [9.238, 4.416, 15.148], [2.129, 2.906, 18.994], [4.702, 9.387, 14.563], [5.542, 5.438, 19.195], [2.088, 4.572, 15.221], [8.703, 0.48, 18.711], [9.415, 1.307, 17.604], [8.563, 2.739, 14.98], [4.561, 4.455, 14.544], [6.175, 4.006, 12.719], [7.178, 5.477, 17.276], [8.515, 1.568, 16.421], [3.703, 9.402, 15.784], [6.992, 6.766, 16.522], [3.979, 6.71, 16.441], [0.882, 0.307, 15.535], [5.69, 2.994, 18.912], [10.625, 0.398, 17.251], [0.42, 1.989, 14.916]]}, "run_times": ["melt and quench of 2 cells with the learned potential PET-MAD, 64 runs (170 atoms): 2,056 to 5,456 s each on 4 vCPUs (AMD EPYC, Intel Xeon).", "r²SCAN relaxation, 127 runs (170 atoms): 117 to 1,226 s each on 16 vCPUs (AMD EPYC, Intel Xeon).", "HSE06 single point, 4 runs (170 atoms): 515 to 1,251 s each on 16 vCPUs (AMD EPYC, Intel Xeon)."]}